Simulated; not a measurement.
{"formula": "C15H18ClNO4S", "space_group": "P2_1", "property": "effective masses", "method": {"name": "r²SCAN+rVV10 without spin–orbit coupling or phonons, as the bare bands' conductivity masses, averaged over each edge's carriers at 300 K", "program": "The DFT code and BoltzTraP2 26.3.1"}, "notes": ["A carrier's mass is the harmonic mean over directions.", "The distance to the next band is the least at one k-point, among the states within 0.1 eV of the edge.", "A density-of-states mass gives the effective density of states at 300 K, and can lie under the conductivity mass where a band isn't parabolic.", "Values are capped at 50 mₑ. A heavier mass is only rough, and the interpolation's noise can make it far too light.", "Coordinates of k are in the reciprocal axes of the conventional cell.", "The remaining notes are on the crystal's structure and ground state.", "In a crystal of molecules, the gap in r²SCAN+rVV10 was typically 35 to 45% narrower than by G₀W₀ in our tests."], "values": {"electron_mass_mₑ": 9.6, "electron_masses_by_direction_mₑ": {"at 2° from a": 5.7, "along b": 8.0, "at 2° from the normal to the ab plane": "over 50"}, "electron_density_of_states_mass_mₑ": 7.5, "effective_density_of_conduction_states_at_300_K_per_cm3": 5.1e+20, "conduction_bottom_at": "zone-boundary point k = (0.5, 0, 0)", "distance_to_the_next_conduction_band_eV": 0.0, "hole_mass_mₑ": 9.8, "hole_masses_by_direction_mₑ": {"along b": 4.5, "along a": 12, "normal to the ab plane": "over 50"}, "hole_density_of_states_mass_mₑ": 8.1, "effective_density_of_valence_states_at_300_K_per_cm3": 5.8e+20, "valence_top_at": "zone-boundary point k = (0.5, 0, −0.5)", "distance_to_the_next_valence_band_eV": 0.0}, "structure": {"cell": {"a": 6.254, "b": 10.529, "c": 12.053, "beta": 93.85}, "sites": [["C", "2a", -0.0127, 0.0073, 0.3702], ["C", "2a", 0.0304, 0.0132, 0.0148], ["C", "2a", 0.0199, 0.1372, 0.3838], ["C", "2a", 0.1437, 0.9351, 0.3231], ["C", "2a", 0.211, 0.4915, -0.0095], ["C", "2a", 0.2062, 0.194, 0.3507], ["C", "2a", 0.2208, 0.3987, 0.1761], ["C", "2a", 0.2412, 0.3331, 0.372], ["C", "2a", 0.2755, 0.3732, 0.9289], ["C", "2a", 0.2971, 0.9608, 0.7299], ["C", "2a", 0.3302, 0.9906, 0.2887], ["C", "2a", 0.3228, 0.6084, 0.949], ["C", "2a", 0.3607, 0.1202, 0.3032], ["C", "2a", 0.4845, 0.5, 0.3079], ["C", "2a", 0.4943, 0.5146, 0.4339], ["H", "2a", 0.0706, 0.0777, 0.9482], ["H", "2a", 0.0797, 0.0582, 0.094], ["H", "2a", 0.1014, 0.6947, 0.5798], ["H", "2a", 0.1193, 0.9252, 1.0071], ["H", "2a", 0.0934, 0.3761, 0.3984], ["H", "2a", 0.1574, 0.4619, 0.6045], ["H", "2a", 0.2002, 0.2888, 0.9609], ["H", "2a", 0.1483, 0.8373, 0.8092], ["H", "2a", 0.2243, 0.3826, 0.841], ["H", "2a", 0.2763, 0.6928, -0.0059], ["H", "2a", 0.2744, 0.6221, 0.8612], ["H", "2a", 0.368, 0.578, 0.4589], ["H", "2a", 0.3501, 0.0497, 0.5339], ["H", "2a", 0.4494, 0.3616, 0.9371], ["H", "2a", 0.449, 0.9327, 0.2513], ["H", "2a", 0.445, 0.5912, 0.2685], ["H", "2a", 0.5048, 0.1654, 0.277], ["H", "2a", 0.4968, 0.5979, 0.9585], ["O", "2a", 0.0795, 0.3204, 0.1494], ["O", "2a", 0.1394, 0.026, 0.7086], ["O", "2a", 0.2995, 0.4827, 0.1074], ["O", "2a", 0.298, 0.8531, 0.7857], ["N", "2a", 0.3169, 0.4076, 0.2795], ["S", "2a", 0.452, 0.3546, 0.4832], ["Cl", "2a", 0.101, 0.7732, 0.3062]], "relaxed_in": "r²SCAN+rVV10", "starting_structure": "a measured one from the Crystallography Open Database"}, "ground_state": {"method": "r²SCAN+rVV10", "program": "dft", "energy_above_hull_meV_per_atom": 191, "magnetic_order": "none"}, "notes_on_the_results": {"notes": ["Electrons, whose edge lies at the zone-boundary point k = (0.5, 0, 0): 5.73 mₑ at 2° from a, 7.99 along b and 89 at 2° from the normal to the ab plane, with a harmonic mean of 9.65. Their density-of-states mass, with all bands and valleys, is 7.46 mₑ. At the edge's own wavevector, the next band lies 0.09 eV higher. Among the states within 0.1 eV of the edge, that vertical distance falls to zero.", "The valence band comes within 0.02 eV of its top at the zone-boundary point k = (0.5, 0, 0) too.", "Holes, whose edge lies at the zone-boundary point k = (0.5, 0, −0.5): 4.51 mₑ along b, 12.0 along a and 580 normal to the ab plane, with a harmonic mean of 9.78. Their band comes within 0.02 eV of that edge at the zone-boundary point k = (0.5, 0, 0), where the gap counts as direct. Their density-of-states mass, with all bands and valleys, is 8.07 mₑ. At the edge's own wavevector, the next band lies 0.10 eV lower. Among the states within 0.1 eV of the edge, that vertical distance falls to zero.", "The remaining notes are on the crystal's structure and ground state.", "Its volume ends 7% smaller than in the measured structure from which it began. The calculation leaves out thermal and zero-point expansion."], "on_the_method": {"known_error": "We have no test on crystals of molecules or on bands as narrow as its electrons' and holes', whose masses depend strongly on the functional, and whose real carriers often hop as small polarons."}}, "run_times": {"this_property": ["r²SCAN+rVV10 single point with band energies, 6 runs (80 atoms, 16 k-points): from 20 s (bands at 1 k-point) to 2.7 min (bands at 320 k-points) on 16 vCPUs, summing to 7.8 min.", "BoltzTraP2, band interpolation and Boltzmann transport (80 atoms, 10 bands, 179 irreducible k-points): 3 s on 4 vCPUs (AMD EPYC).", "Together these used 2.1 vCPU-hours."]}}